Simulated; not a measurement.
{"formula": "CsTa2S4", "space_group": "Pnnm", "property": "electric field gradients and quadrupole couplings", "method": {"name": "r²SCAN+rVV10", "program": "dft", "known_error": "In our tests on 74 crystals, 83 quadrupole couplings of various elements lay typically 10% from the measured ones, and within 25% four times in five, though small ones can be far off."}, "notes": ["The gradients are for atoms at rest. Vzz is the tensor's principal value of largest size. A coupling is the size of eQVzz/h, for the isotope's tabulated quadrupole moment Q (Stone, IAEA, INDC(NDS)-0833, 2021). A site's number counts its element's sites in the structure's order.", "Spin–orbit coupling is left out, which can move the gradients at and beside Ta. In our tests it moved some heavy elements' by next to nothing, and Bi's in Bi₂Se₃ by over half."], "caution": "Some of these results are doubtful; see the notes after them.", "values": {"sites": {"Cs": {"Vzz_1e21_V_per_m2": -16.2, "asymmetry": 0.36, "isotope": "133Cs", "quadrupole_coupling_size_MHz": 1.34, "highest_NQR_line_MHz": 0.284}, "Ta": {"Vzz_1e21_V_per_m2": -9.21, "asymmetry": 0.44, "isotope": "181Ta", "quadrupole_coupling_size_MHz": 706, "highest_NQR_line_MHz": 148}, "S1": {"Vzz_1e21_V_per_m2": -2.57, "asymmetry": 0.32, "Vzz_axis": "along b", "isotope": "33S", "quadrupole_coupling_size_MHz": 4.31, "highest_NQR_line_MHz": 2.19}, "S2": {"Vzz_1e21_V_per_m2": -2.66, "asymmetry": 0.1, "Vzz_axis": "along b", "isotope": "33S", "quadrupole_coupling_size_MHz": 4.46, "highest_NQR_line_MHz": 2.23}}}, "structure": {"cell": {"a": 5.758, "b": 17.299, "c": 3.42}, "sites": [["Cs", "2a", 0, 0, 0], ["Ta", "4g", 0.0151, 0.2501, 0], ["S", "4g", 0.3493, 0.3382, 0], ["S", "4g", 0.3514, 0.1608, 0]], "relaxed_in": "r²SCAN+rVV10", "starting_structure": "a calculated one, made by putting other elements into a structure from the Materials Project or the Crystallography Open Database and relaxing it with the learned potential PET-OMat"}, "ground_state": {"method": "r²SCAN+rVV10", "program": "dft", "energy_above_hull_meV_per_atom": 0, "magnetic_order": "none"}, "notes_on_the_results": {"notes": ["By Löwdin's projections, S1's p orbital along the axis of Vzz holds 1.55 electrons, and the two across it 1.49 each on average; S2's p orbital along the axis of Vzz holds 1.57 electrons, and the two across it 1.49 each on average. These counts move charge from anions to cations, so they compare only between sites with like neighbours, and to about 0.03 electron. In our tests an imbalance of under 0.2 electron followed the gradient poorly.", "At Cs and Ta, a coarser mesh of k-points may change the gradient by up to a quarter, or by 0.04 × 10²¹ V/m² where it is small."]}, "run_times": {"this_property": ["r²SCAN+rVV10 single point with electric field gradients, 2 runs (14 atoms): 13 s (240 k-points) and 25 s (540 k-points) on 16 vCPUs (Intel Xeon).", "r²SCAN+rVV10 single point (14 atoms, 240 k-points): 17 s on 16 vCPUs (Intel Xeon).", "Together these used 15 vCPU-minutes."]}}